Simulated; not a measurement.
{"formula": "Hf3Cu4Ge2", "space_group": "P-62m", "property": "pair of antisites", "of": {"defect": "Cu and Ge on each other's sites", "charge": 0}, "method": {"name": "r²SCAN supercell, relaxed in a fixed cell", "program": "dft", "known_error": "It wasn't checked against measurement; in our tests larger cells changed it by up to 0.52 eV, and may change it by more where the two atoms aren't neighbours or leave their sites."}, "notes": ["Two nearby atoms of unlike elements, from among Cu, Ge and Hf, were exchanged in a supercell of 54 atoms that repeats every 10.2 Å, and all atoms were relaxed in the fixed cell.", "An element's sites are numbered in the order in which the structure lists them.", "The values leave out spin–orbit coupling."], "structure": {"cell": {"a": 6.338, "c": 3.981}, "sites": [["Hf", "3f", 0.4102, 0, 0], ["Cu", "1a", 0, 0, 0], ["Cu", "3g", 0.7607, 0, 0.5], ["Ge", "2d", "1/3", "2/3", 0.5]], "relaxed_in": "r²SCAN", "starting_structure": "a calculated one from the Materials Project"}, "values": {"energy_to_exchange_two_nearby_atoms_eV": 1.1}, "ground_state": {"method": "r²SCAN", "program": "dft", "energy_above_hull_meV_per_atom": 0, "magnetic_order": "none"}, "notes_on_the_results": {"notes": ["The cheapest pair is Cu2–Ge (2.47 Å), whose exchange takes 1.10 eV.", "The mean distance to the atoms that were nearest to each site goes from 2.53 to 2.54 Å with Ge on Cu2's site (5 Cu and 1 Ge, which end at 2.45 to 2.64 Å) and from 2.47 to 2.46 Å with Cu on Ge's site (1 Ge and 2 Cu).", "A learned potential (PET-OMat) gave DFT its first guesses, and found no other low minimum by pushing the atoms around this pair, leaving aside any in which it goes back. Also relaxed: Cu1–Ge (4.17 Å), at the same energy. Further pairs were relaxed only with that potential, which puts Cu1–Hf (2.60 Å), Cu2–Hf (3.01 Å), Cu2–Hf (2.98 Å) and Ge–Hf (2.76 Å) higher, though it can misrank them."]}, "run_times": {"this_property": ["The learned potential PET-OMat, relaxations of a supercell with an antisite pair (54 atoms, 6 defect positions): 37 s on 16 vCPUs (AMD EPYC).", "r²SCAN relaxation in a fixed cell, 3 runs (54 atoms, 3×3×3 k-mesh, 4 steps): 98 s to 2.1 min each on 16 vCPUs (AMD EPYC), summing to 5.5 min.", "r²SCAN single point, 6 runs (54 atoms): from 2.8 min (3×3×3 k-mesh, spin-polarised) to 9.2 min (243 k-points) on 16 vCPUs (AMD EPYC), summing to 30 min.", "r²SCAN single point, 2 runs (9 atoms): 20 s (162 k-points) and 56 s (1,458 k-points) on 4 vCPUs (AMD EPYC).", "Together these used 9.7 vCPU-hours.", "Its runs, timed or not, include those on the perfect crystal."]}}